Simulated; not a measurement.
{"formula": "In2W3O12", "space_group": "Pbcn", "property": "surface energy and band edges", "of": {"face": "(0 1 1)", "termination": "half a plane of O, with half a plane of O at 0.47 Å, half a plane of O at 1.09 Å, WO at 1.24 Å, O at 1.61 Å, half a plane of O at 1.75 Å, half a plane of O at 2.23 Å and O at 2.33 Å beneath it as cut"}, "method": {"name": "r²SCAN on a slab", "program": "dft"}, "notes": ["The cut isn't flat, but goes round some atoms.", "The cut breaks 6.5 In–O (2.11 to 2.15 Å) bonds per nm², for the two new faces together.", "The slab is bare and stoichiometric. A learned potential (PET-OMat) chose its cut and starting positions, from which r²SCAN relaxed it, with its middle held.", "The values leave out spin–orbit coupling.", "The remaining notes are on the crystal's structure and ground state.", "In a wide-gap oxide of Ti, V, Nb, Ta, Mo or W, the gap in r²SCAN is typically 0 to 15% below the measured edge of absorption, by our tests."], "caution": "Some of these results are doubtful; see the notes after them.", "values": {"surface_energy_J_per_m2": null, "ionisation_energy_eV": null, "electron_affinity_eV": null}, "structure": {"cell": {"a": 13.412, "b": 9.7, "c": 9.796}, "sites": [["In", "8d", 0.1191, 0.2508, 0.0362], ["W", "4c", 0, 0.5243, 0.25], ["W", "8d", 0.1453, 0.1012, 0.3791], ["O", "8d", 0.0282, 0.175, 0.4184], ["O", "8d", 0.0574, 0.3718, 0.876], ["O", "8d", 0.0924, 0.4181, 0.1742], ["O", "8d", 0.1402, 0.0798, 0.9039], ["O", "8d", 0.1736, 0.1334, 0.2049], ["O", "8d", 0.2372, 0.1749, 0.4866]], "relaxed_in": "r²SCAN", "starting_structure": "a calculated one from the Materials Project", "slab": {"atoms": 136, "thickness_A": 13.8, "surface_cell": {"a": 13.41, "b": 13.79, "gamma": 90.0}}}, "ground_state": {"method": "r²SCAN", "program": "dft", "energy_above_hull_meV_per_atom": 9, "magnetic_order": "none"}, "notes_on_the_results": {"notes": ["More than 3.5 Å below the face, neighbouring atoms move 0.5 Å against each other as the slab relaxes, so it may no longer be a piece of this crystal. So its figures are unreliable, and none is given as a value."], "on_the_method": {"known_error": "None applies, since it gives no value."}}, "run_times": {"this_property": ["The learned potential PET-OMat, first guess at the structure, which DFT may not use (68 atoms): 24 s on 4 vCPUs (AMD EPYC).", "The learned potential PET-OMat, screening and relaxations of candidate slabs, 6 runs: from 8 s (at most 128 atoms) to 13 min (at most 200 atoms, 8 faces) on 16 vCPUs, summing to 31 min.", "r²SCAN relaxation in a fixed cell, 7 runs (4 k-points, cell with vacuum): from 36 s (68 atoms, 7 steps) to 6.9 min (204 atoms, 10 steps) on 16 vCPUs (AMD EPYC), summing to 24 min.", "r²SCAN single point, 12 runs: from 15 s (68 atoms, 18 k-points) to 2.9 min (204 atoms, 4 k-points, cell with vacuum) on 16 vCPUs (AMD EPYC), summing to 13 min.", "r²SCAN single point with band energies, 4 runs: from 11 s (68 atoms, 8 k-points, bands at 1 k-point) to 11 min (204 atoms, 4 k-points, bands at 12 k-points, cell with vacuum) on 16 vCPUs (AMD EPYC), summing to 19 min.", "r²SCAN single point with band energies (68 atoms, 4 k-points, bands at 1 k-point): 30 s on 4 vCPUs (AMD EPYC).", "HSE06 single point with band energies (68 atoms, 4 k-points, bands at 1 k-point): 50 s on 32 vCPUs (AMD EPYC).", "HSE06 single point, 2 runs (cell with vacuum): 1.9 min (68 atoms, 4 k-points) and 3.2 min (136 atoms, 2 k-points) on 16 vCPUs (AMD EPYC).", "Together these used 25 vCPU-hours.", "These runs were for 4 cuts of its faces together."]}}